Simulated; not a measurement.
{"formula": "Ac2O3", "space_group": "P-3m1", "property": "spin–orbit splittings at the band edges", "method": {"name": "r²SCAN with spin–orbit coupling", "program": "dft", "known_error": "In our tests on 11 semiconductors with no atom heavier than tellurium, r²SCAN's split-off energies were typically 5% under the measured ones (in Carrier and Wei, arXiv:cond-mat/0403409), while its gaps are usually too narrow, and its spin splittings have had only one test against measurement (Sakano et al., arXiv:1205.3005)."}, "notes": ["The bands, and so the gap, were made self-consistent with spin–orbit coupling, with no atom moved.", "The crystal has an inversion, which with time reversal keeps every level twofold, so no band's spins are split.", "Coordinates of k are in the reciprocal axes of the conventional cell.", "The remaining notes are on the crystal's structure and ground state.", "The gap in r²SCAN is typically 20 to 30% too narrow, by our tests.", "With spin–orbit coupling a gap in r²SCAN is usually too narrow, so it needn't be nearer the real one than the gap without."], "values": {"r²SCAN_gap_without_the_coupling_eV": 4.08, "r²SCAN_gap_with_the_coupling_eV": 3.97, "valence_top_at": "near k = (0.26, 0.26, 0.5)", "conduction_bottom_at": "Γ", "valence_spin_splitting_meV": 0, "valence_spin_splitting_coefficient_α_eV_Å": 0, "conduction_spin_splitting_meV": 0, "conduction_spin_splitting_coefficient_α_eV_Å": 0}, "structure": {"cell": {"a": 4.095, "c": 6.315}, "sites": [["Ac", "2d", "1/3", "2/3", 0.2453], ["O", "1a", 0, 0, 0], ["O", "2d", "1/3", "2/3", 0.6445]], "relaxed_in": "r²SCAN", "starting_structure": "a measured one from the Crystallography Open Database"}, "ground_state": {"method": "r²SCAN", "program": "dft", "energy_above_hull_meV_per_atom": 0, "magnetic_order": "none"}, "notes_on_the_results": {"notes": ["Without the coupling, neither edge is a threefold level that lies clear of the other bands, so no split-off energy is given."]}, "run_times": {"this_property": ["r²SCAN+SOC single point with band energies (5 atoms, 144 k-points, with a search for the band edges over many further k-points): 22 s on 16 vCPUs (AMD EPYC)."]}}